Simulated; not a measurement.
{"formula": "BaPt2", "space_group": "Fd-3m", "property": "phonon-limited electrical resistivity", "method": {"name": "Harmonic phonons and their coupling to the electrons by linear response in PBEsol, with spin–orbit coupling, and then the Boltzmann equation, whose result our own script scales to the converged plasma energy", "program": "dft", "known_error": "In our tests on 16 heavy metals it gave 0.6 to 1.3 times the measured resistivities, and typically 0.85 times."}, "notes": ["The mesh of phonons stands for a supercell 11 Å wide. The electrons' smearing of 0.4 eV, with which the phonons were calculated, can hide a weak charge-density wave. For the sums over the Fermi surface, the phonons and their coupling were interpolated onto a much denser mesh.", "The wire is a square one along an edge of the cubic cell, whose walls scatter every electron diffusely. Wires in other directions may differ: in our two tests on cubic metals, they gave up to 7% more in NiAl, and about twice as much in ReO₃.", "In our tests on 19 superconductors, which were without spin–orbit coupling, λ in PBEsol missed the value inferred from experiment by a factor of 1.4 on average.", "It's in PBEsol since the DFT code's linear response in r²SCAN doesn't take spin–orbit coupling."], "caution": "Some of these results are doubtful; see the notes after them.", "structure": {"origin_choice": 2, "cell": {"a": 7.99}, "sites": [["Ba", "8a", 0.125, 0.125, 0.125], ["Pt", "16d", 0.5, 0.5, 0.5]], "relaxed_in": "r²SCAN", "starting_structure": "a calculated one from the Materials Project"}, "values": {"resistivity_300K_microohm_cm": 30, "resistivity_rise_300K_percent_per_K": 0.34, "resistivity_77K_microohm_cm": 6.3, "resistivity_of_8nm_wire_along_best_of_three_axes_300K_microohm_cm": 56, "current_weighted_mean_free_path_300K_nm": 7.4, "drude_lifetime_300K_fs": 13, "electronic_thermal_conductivity_by_wiedemann_franz_300K_W_per_m_K": 25, "plasma_energy_eV": 3.5, "root_mean_square_fermi_speed_1e6_m_per_s": 0.44, "states_of_both_spins_at_fermi_level_per_eV_per_atom": 0.51, "electron_phonon_coupling_lambda": 0.34, "transport_electron_phonon_coupling": 0.32, "phonon_energy_below_which_half_of_the_transport_coupling_lies_meV": 11, "phonon_energy_below_which_half_of_the_resistivity_at_77K_lies_meV": 10}, "ground_state": {"method": "r²SCAN", "program": "dft", "energy_above_hull_meV_per_atom": 0, "magnetic_order": "none"}, "notes_on_the_results": {"notes": ["The values aren't for the structure given, but for the one to which it relaxes again in PBEsol without spin–orbit coupling, where its volume is 3.5% smaller.", "In μΩ cm, the resistivity is 1207 times the transport coupling, λ_tr, over the square of the plasma energy in eV, times 0.99 for how fully 300 K excites the phonons, and times 0.98 for the rest: the current favours the states that scatter least, and the bands change within kT of the Fermi level. The rise with temperature and the value at 77 K are by Ziman's formula, which at 77 K lay 10 to 80% above the full Boltzmann equation in our tests.", "The mean free path isn't scaled to the converged plasma energy, and its convergence with the mesh for the Fermi surface wasn't checked. With an eighth of the points on the mesh for the Fermi surface, the resistivity comes out 6% lower, and the wire's differs by 1%. That is usually mostly the coarser mesh's own error, and no error bar. The full mesh's density of states is within 3% of the converged one. The phonons' own mesh wasn't refined."]}, "run_times": {"this_property": ["PBEsol single point, 2 runs (6 atoms): 5 s (4×4×4 k-mesh) and 6 s (9×9×9 k-mesh) on 4 vCPUs (AMD EPYC).", "PBEsol relaxation (6 atoms, 7×7×7 k-mesh, 4 steps): 9 s on 4 vCPUs (AMD EPYC).", "PBEsol+SOC DFPT electron–phonon coupling with its ground state, Boltzmann resistivity and Eliashberg equations (6 atoms, 6×6×6 k-mesh, 2×2×2 q-mesh, 16×16×16 fine k- and q-mesh): 61 min on 60 vCPUs (Intel Xeon).", "Together these used 61 vCPU-hours."]}}